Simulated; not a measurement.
{"formula": "Ta2VMn", "space_group": "P4/mmm", "property": "electric field gradients and quadrupole couplings", "method": {"name": "r²SCAN", "program": "dft", "known_error": "In our tests on 74 crystals, none a known magnet or with a U, 83 quadrupole couplings lay typically 10% from the measured ones, but small ones can be far off, and in four salts with nearly degenerate d orbitals Fe's Mössbauer splittings were mostly 1.6 to 3 times too large."}, "notes": ["The gradients are for atoms at rest. Vzz is the tensor's principal value of largest size. A coupling is the size of eQVzz/h, for the isotope's tabulated quadrupole moment Q (Stone, IAEA, INDC(NDS)-0833, 2021).", "Spin–orbit coupling is left out, which can move the gradients at and beside Ta. In our tests it moved some heavy elements' by next to nothing, and Bi's in Bi₂Se₃ by over half.", "The gradients are those of the magnetic state, whose order, uneven filling of the orbitals or slight distortion can give a site a gradient or an asymmetry that the structure's symmetry forbids. Where it makes a site's atoms differ, the largest is given. An NQR line leaves out the hyperfine field of that order, which would split it.", "The remaining notes are on the crystal's structure and ground state.", "r²SCAN can give a metal moments that are too large, or that the real one lacks, and can choose the wrong order."], "caution": "Some of these results are doubtful; see the notes after them.", "values": {"sites": {"Ta": {"Vzz_1e21_V_per_m2": 2.75, "asymmetry": 0.0, "isotope": "181Ta", "quadrupole_coupling_size_MHz": 211, "highest_NQR_line_MHz": 45.2}, "V": {"Vzz_1e21_V_per_m2": 1.45, "asymmetry": 0.0, "Vzz_axis": "along c", "isotope": "51V", "quadrupole_coupling_size_MHz": 1.82, "highest_NQR_line_MHz": 0.39}, "Mn": {"Vzz_1e21_V_per_m2": -1.69, "asymmetry": 0.0, "isotope": "55Mn", "quadrupole_coupling_size_MHz": 13.5, "highest_NQR_line_MHz": 4.05}}}, "structure": {"cell": {"a": 3.077, "c": 6.344}, "sites": [["Ta", "2g", 0, 0, 0.262], ["V", "1c", 0.5, 0.5, 0], ["Mn", "1d", 0.5, 0.5, 0.5]], "relaxed_in": "r²SCAN", "starting_structure": "a calculated one from the Alexandria database"}, "ground_state": {"method": "r²SCAN", "program": "dft", "energy_above_hull_meV_per_atom": 82, "magnetic_order": "antiferromagnetic"}, "notes_on_the_results": {"notes": ["By Löwdin's projections, V's d orbitals hold 3.95 electrons, and dxy + dx²−y² − (dxz + dyz)/2 − dz² is −0.07, with z along the axis of Vzz. These counts move charge from anions to cations, so they compare only between sites with like neighbours, and to about 0.03 electron. A positive imbalance makes Vzz more positive, but uneven p orbitals, which aren't counted, often outweigh it.", "At Ta and Mn, a coarser mesh of k-points may change the gradient by up to a quarter, or by 0.04 × 10²¹ V/m² where it is small."]}, "run_times": {"this_property": ["r²SCAN single point with electric field gradients, 2 runs (8 atoms, spin-polarised): 27 s (1,536 k-points) and 61 s (3,388 k-points) on 16 vCPUs (AMD EPYC).", "r²SCAN single point (8 atoms, 1,694 k-points, spin-polarised): 27 s on 16 vCPUs (AMD EPYC).", "Together these used 31 vCPU-minutes."]}}